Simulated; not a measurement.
{"formula": "LaTeBr", "space_group": "Pnma", "property": "refractive index and optical absorption", "method": {"name": "r²SCAN+rVV10 by independent particles, moved to HSE06's gap, without excitons, local fields, phonons or spin–orbit coupling", "program": "dft", "known_error": "In our tests on 54 crystals with direct gaps over 1.2 eV, it missed the refractive index measured below the gap by 3% on average, while Abbe numbers were about a quarter too high, and absorption near the edge was often only half the measured."}, "notes": ["If p, d or f levels of Te form a band edge, spin–orbit coupling mixes them, which can brighten a weak or forbidden transition, though not one that parity forbids, and can shrink the spread between polarisations. r²SCAN+rVV10 misplaces the f levels of La, so the transitions from or to them are unreliable.", "The onsets share the error of HSE06's gap. In our tests on 150 semiconductors to which it gave 1 to 4 eV, HSE06 missed the measured gap by 0.3 eV on average, and was up to about 1 eV too narrow in ionic ones.", "The remaining notes are on the crystal's structure and ground state.", "With spin–orbit coupling a gap in r²SCAN+rVV10 is usually too narrow, so it needn't be nearer the real one than the gap without."], "caution": "Some of these results are doubtful; see the notes after them.", "values": {"refractive_index_at_long_wavelengths": 2.76, "electronic_permittivity": 7.62, "refractive_index_at_589_nm": 3.14, "refractive_index_at_589_nm_by_polarisation": {"along a": 3.21, "along b": 3.22, "along c": 3.0}, "birefringence_at_long_wavelengths": 0.101, "birefringence_at_589_nm": 0.228, "abbe_number": null, "onset_of_direct_absorption_at_1_per_μm_eV": 2.23, "onset_above_band_gap_eV": 0.9, "onset_of_direct_absorption_at_10_per_μm_eV": 2.68, "direct_absorption_at_589_nm_per_μm": 0.6, "efficiency_of_an_ideal_solar_cell_0.5_μm_thick_by_direct_absorption_percent": 12.6}, "structure": {"cell": {"a": 8.146, "b": 4.596, "c": 9.696}, "sites": [["La", "4c", 0.2492, 0.25, 0.1346], ["Te", "4c", 0.4602, 0.25, 0.8314], ["Br", "4c", 0.3636, 0.25, 0.4402]], "relaxed_in": "r²SCAN+rVV10", "starting_structure": "a guess, made by putting other elements into another crystal's structure, and relaxing or resizing it with learned potentials"}, "ground_state": {"method": "r²SCAN+rVV10", "program": "dft", "energy_above_hull_meV_per_atom": 0, "magnetic_order": "none"}, "notes_on_the_results": {"notes": ["Every transition is moved up by 0.32 eV, which makes the least direct gap 1.33 eV, as in HSE06. That is also its band gap.", "The transition across r²SCAN+rVV10's least direct gap, at Γ, is forbidden or nearly so: its Kane energy 2|p|²/m is under 0.01 eV. The first transition at that point whose mean Kane energy is 1 eV or more lies 1.34 eV higher.", "Direct absorption that is under 1 per μm, but can still matter in a thick piece, begins at the least direct gap of 1.33 eV.", "Some polarisation reaches 1 per μm at 2.05 eV, and at 2.52 eV all of them do, a spread of 0.47 eV. By axis, it is first reached at 2.05 eV along a, 2.26 eV along b and 2.52 eV along c.", "Up to 8 eV, the mean ε₂, smoothed by 0.1 eV, has a peak of 11 at 5.2 eV.", "Light of 589 nm lies above the direct gap, so the index there is the real part of a complex one, which we haven't tested and which can change fast with the wavelength. The mean index rises by 0.3795 from 656 to 486 nm, for an Abbe number of 5.7, which doesn't count, since the crystal absorbs at or near those wavelengths.", "Sunlight (AM1.5G) offers 35.2 mA/cm² above the band gap of 1.33 eV, of which a film 500 nm thick on a mirror, with no reflection at its front, absorbs 13.5. With only the radiative loss of a perfect absorber with that gap, a film's efficiency would be 12.6%.", "Spin–orbit coupling, which is left out, narrows the least direct gap by 0.23 eV, and may move the onsets by as much. The absorption at 589 nm could then be much stronger.", "The remaining notes are on the crystal's structure and ground state.", "At its size, the gap in r²SCAN+rVV10 is typically 20 to 40% too narrow, by our tests, and can be under half the real one."]}, "run_times": {"this_property": ["HSE06 single point with band energies (12 atoms, 54 k-points, bands at 3 k-points): 20 s on 16 vCPUs (AMD EPYC).", "r²SCAN+rVV10 single point with independent-particle optics (12 atoms, 54 k-points, 180 bands, k·p interpolation between the k-points): 2.5 min on 4 vCPUs (Intel Xeon).", "r²SCAN+rVV10 single point with independent-particle optics (12 atoms, 54 k-points, 1 k-point for the optics, 68 empty bands): 51 s on 4 vCPUs (Intel Xeon).", "Together these used 19 vCPU-minutes."]}}